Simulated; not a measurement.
{"formula": "KCuF3", "space_group": "I4/mcm", "property": "the optical frequencies, with the atoms that move in each", "method": {"name": "lattice dynamics at Γ, starting from the crystal as relaxed in LAK", "program": "VASP 6.6.1", "run_in": "LAK", "as_run": ["VASP calculated the vibrations at Γ from displacements in LAK, for the relaxed crystal, in its magnetic order."], "in_general": "The harmonic frequencies at the zone centre of the primitive cell are calculated in the ground state's own method and magnetic order, for a metal or an insulator. They leave out the longitudinal shift, anharmonicity and the rest of the zone, so they can't show that a crystal is stable. Against 15 or more crystals' measurements, r²SCAN's and HSE06's highest frequency was typically 2 or 3% off, more if soft. Our DFT code gives the force constants, or VASP the forces on displaced atoms, from which our own scripts take them. The scripts impose the crystal's symmetry and the acoustic sum rule, and find the modes."}, "notes": ["VASP calculated the vibrations at Γ from displacements in LAK, for the relaxed crystal, in its magnetic order."], "structure": {"cell": {"a": 5.831, "c": 7.873}, "sites": [["K", "4a", 0, 0, 0.25], ["Cu", "4d", 0, 0.5, 0], ["F", "4b", 0, 0.5, 0.25], ["F", "8h", 0.2306, 0.7306, 0]], "relaxed_in": "LAK", "starting_structure": "a measured one from the Crystallography Open Database"}, "values": {"lowest_optical_vibration_at_Γ_in_cm⁻¹": 21, "highest_vibration_at_Γ_without_the_longitudinal_shift_in_cm⁻¹": 517}, "notes_on_the_results": {"notes": ["Optical vibrations at Γ in cm⁻¹, each with the element that has the largest share of its kinetic energy: 21 (×2, 99% F), 56 (100% F), 124 (×2, 72% K), 128 (×2, 99% K), 129 (75% K), 138 (100% K), 161 (×2, 82% F), 174 (93% F), 200 (×2, 66% Cu), 220 (100% F), 228 (70% F), 235 (×2, 58% F), 242 (×2, 100% F), 253 (100% F), 288 (93% Cu), 378 (100% F), 491 (84% F), 506 (×2, 71% F), 517 (100% F). In a polar crystal these are the transverse frequencies.", "Each element's frequency in cm⁻¹, if one of its atoms moved in every primitive cell, all in step, with the other atoms held, as a root mean square over sites and directions: K 121, Cu 255 and F 281. The root mean square of all the frequencies at Γ, with the three acoustic ones as zero, is 252 cm⁻¹."]}, "run_times": {"this_calculation": ["VASP, LAK forces in one displaced cell for Γ phonons, 16 runs (20 atoms, 64 k-points, spin-polarised): 4.0 to 12 min each on 16 vCPUs, summing to 1.7 h."]}}